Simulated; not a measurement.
{"material": "amorphous La₅₀Zr₅₀ oxynitride with 30% N", "nominal_atomic_percent": {"La": 19.83, "N": 18.1, "O": 42.24, "Zr": 19.83}, "how_its_cells_were_made": "The learned potential PET-MAD-S 1.6 cooled 6 melts of about 100 atoms (starting temperature 4100 to 4400 K) at 90 to 98 K/ps, with its pressure corrected to DFT's, to 45% of their starting temperature, and then to 300 K in a few ps. VASP, in r²SCAN+rVV10 without spin, then relaxed each glass's atoms and volume at 0 K. Springs kept the hot anions from pairing. So fast a quench leaves more disorder than a real glass has, and the composition may really crystallise or unmix.", "cell": "Number 1 of 6. One cell's values scatter about the glass's.", "atoms_in_the_cell": {"La": 20, "N": 18, "O": 43, "Zr": 20}, "structure": {"method": "A learned potential's quench, last relaxed in r²SCAN+rVV10 by our DFT code.", "cubic_cell_side_angstrom": 11.676, "positions_angstrom": {"La": [[8.74, 4.0, 5.94], [5.41, 7.14, 1.45], [2.54, 2.01, 10.04], [1.17, 7.36, 2.18], [9.5, 6.24, 2.52], [0.02, 3.17, 7.8], [7.58, 3.99, 11.01], [0.01, 6.57, 5.66], [3.25, 9.59, 4.4], [5.4, 3.83, 7.26], [2.22, 1.54, 5.05], [6.88, 10.14, 2.86], [11.4, 3.97, 11.61], [7.67, 1.34, 8.57], [4.45, 11.15, 7.61], [5.75, 7.92, 8.94], [9.73, 9.96, 8.25], [10.46, 10.02, 1.73], [5.85, 1.58, 4.64], [5.98, 6.81, 5.03]], "N": [[9.61, 11.16, 3.73], [5.96, 10.46, 9.6], [0.35, 11.31, 0.36], [1.67, 1.48, 7.53], [2.63, 10.85, 6.17], [5.83, 10.83, 0.79], [10.35, 5.52, 7.63], [0.24, 2.14, 10.09], [7.86, 8.81, 4.76], [2.61, 9.47, 0.32], [10.03, 7.88, 9.47], [3.03, 6.27, 0.97], [2.02, 3.75, 3.3], [8.04, 8.97, 0.45], [2.68, 10.75, 9.31], [3.56, 0.56, 0.21], [4.17, 5.77, 6.43], [11.54, 2.14, 4.98]], "O": [[5.15, 8.46, 3.35], [11.56, 5.25, 2.05], [3.68, 6.72, 9.28], [11.07, 10.85, 6.33], [10.29, 4.91, 4.43], [10.71, 2.46, 2.02], [7.29, 3.54, 8.65], [1.53, 4.67, 6.3], [5.19, 8.9, 6.76], [8.54, 1.97, 4.49], [3.51, 3.83, 8.61], [6.48, 1.72, 11.1], [0.88, 4.99, 9.54], [4.52, 5.4, 3.36], [9.44, 2.58, 11.0], [4.81, 8.26, 11.11], [7.4, 5.88, 6.72], [10.63, 7.81, 0.94], [2.2, 3.45, 0.24], [3.97, 3.04, 5.36], [1.06, 7.92, 10.37], [2.0, 6.8, 4.29], [6.61, 3.94, 4.79], [8.37, 11.22, 6.66], [9.58, 2.07, 7.17], [1.27, 7.15, 7.58], [5.72, 4.89, 0.84], [4.85, 2.79, 2.31], [7.72, 8.66, 7.79], [5.82, 1.41, 7.09], [11.52, 11.01, 9.31], [6.83, 0.86, 2.62], [10.71, 8.06, 3.75], [3.14, 0.04, 3.27], [5.75, 10.94, 4.92], [1.28, 9.7, 2.78], [8.94, 11.52, 9.89], [10.1, 8.15, 6.6], [7.96, 3.35, 1.95], [9.26, 5.51, 0.19], [7.16, 6.16, 2.95], [7.62, 6.55, 9.76], [9.02, 0.12, 0.9]], "Zr": [[11.63, 3.56, 3.44], [2.74, 5.56, 7.88], [10.02, 0.84, 5.46], [6.36, 4.26, 2.73], [2.14, 11.15, 1.53], [11.67, 6.67, 8.98], [8.76, 6.81, 7.95], [7.44, 10.7, 11.2], [1.22, 11.27, 7.57], [10.61, 0.82, 10.83], [8.86, 1.52, 2.43], [2.94, 7.41, 11.0], [9.83, 9.4, 4.95], [1.16, 9.98, 10.51], [9.07, 7.44, 11.18], [3.05, 4.95, 4.8], [3.28, 4.21, 1.67], [5.39, 1.2, 0.97], [4.31, 10.43, 11.02], [6.96, 9.83, 6.21]]}}, "density": {"method": "The volume that VASP's r²SCAN+rVV10 gave after the learned potential's quench.", "known_error": "It was 4% from the measured density (root mean square) in 45 oxide glasses and dense films.", "g_per_cm3": 5.78}, "thermal_conductivity": {"method": "Calculated by the harmonic theory of Allen and Feldman, in r²SCAN+rVV10 without spin, by our plane-wave PAW DFT code. That relaxed the cell's atoms again at its volume, to 0.003 eV/Å, and found its force constants by perturbation theory, at 500 eV and Γ. They were interpolated to 4×4×4 wavevectors, with the long-ranged forces of the Born charges. A mode's diffusivity sums its couplings to the others by the heat flux, and we gave that sum's delta function a Gaussian's standard deviation of 0.94 meV, which is four spacings of the lower half of the modes. The modes have Bose–Einstein statistics, and the structure is frozen at every temperature. Anharmonicity, the long free paths of sound waves, any electrons' heat and a film's interfaces are left out.", "known_error": "It usually reads low, and it failed its check on films. For about 55 bulk oxide glasses at room temperature, it gave a median 0.8 of the measured value, and 0.65 to 1.1 for eight in ten. About a quarter of those were measured as diffusivities, which we multiplied by our own heat capacities. For 19 oxide and nitride films the median was 0.8 too, but that range was 0.5 to 1.6, and it predicted the changes between one laboratory's films no better than assuming none. In–Zn and In–Ga–Zn oxides read 0.45 to 0.75, and no oxide of Hf or Zr could be checked. Other temperatures are nearly unchecked, and the cold values can be much lower still, as Si₃N₄'s was at 100 K.", "at_300_k_w_per_m_k": 0.73, "along_x_y_and_z_at_300_k_w_per_m_k": [0.761, 0.705, 0.723], "by_temperature_w_per_m_k": {"100 K": 0.392, "150 K": 0.527, "200 K": 0.621, "250 K": 0.686, "300 K": 0.73, "400 K": 0.783, "500 K": 0.812, "600 K": 0.829}}, "dielectric_response": {"method": "Perturbation theory in r²SCAN+rVV10 by our DFT code, on a shifted 2×2×2 mesh, with the ions' part from the harmonic modes at Γ. One soft mode can dominate that part in a cell.", "known_error": "These weren't themselves checked against measurements. In 356 oxide cells both constants were a median 2% above those of a method in VASP, whose static constant erred by about 25% against measured oxides. That one was 1.6 to 1.8 times too high for five of nine films with much La or Zr, and only 0.4 to 0.6 of the four highest measured constants, those of Nb₂O₅, SrTa₂O₆, LaLuO₃ and a bismuth borate.", "electronic_dielectric_constant": 5.19, "static_dielectric_constant": 24.2, "mean_born_charges_e": {"La": 4.16, "N": -3.25, "O": -2.72, "Zr": 4.61}}, "run_times": ["r²SCAN+rVV10 relaxation, perturbation theory with a field and Allen–Feldman sums in our DFT code (101 atoms): 738 s on 16 vCPUs (AMD EPYC)."]}